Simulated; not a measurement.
{"material": "amorphous As₈Te₆₀S₃₂", "nominal_atomic_percent": {"As": 8.0, "S": 32.0, "Te": 60.0}, "how_its_cells_were_made": "A learned potential (a NEP) cooled 6 melts of about 100 atoms (starting temperature 1200 K) at 0.7 K/ps, under 0.3 GPa, and another, PET-MAD, annealed them. VASP, in r²SCAN+rVV10 without spin, then relaxed each glass's atoms and volume at 0 K. The melts were cooled under a load, which was chosen to bring six trial glasses near their measured densities. So fast a quench leaves more disorder than a real glass has, and the composition may really crystallise or unmix.", "cell": "Number 1 of 6. One cell's values scatter about the glass's.", "atoms_in_the_cell": {"As": 8, "S": 32, "Te": 60}, "structure": {"method": "A learned potential's quench, last relaxed in r²SCAN+rVV10 by our DFT code.", "cubic_cell_side_angstrom": 14.85, "positions_angstrom": {"As": [[3.5, 7.99, 9.93], [11.34, 3.53, 13.43], [8.33, 4.3, 10.01], [5.07, 13.04, 12.04], [14.17, 4.29, 11.86], [5.92, 6.46, 11.3], [10.78, 6.17, 8.43], [8.32, 2.44, 14.67]], "S": [[2.64, 3.1, 8.78], [0.24, 12.62, 1.27], [6.98, 2.94, 4.81], [8.85, 4.59, 0.28], [5.26, 3.99, 14.68], [1.09, 11.43, 2.68], [1.05, 2.97, 14.24], [8.77, 5.28, 12.04], [2.89, 9.72, 0.87], [0.19, 8.48, 11.18], [8.57, 6.18, 8.73], [6.63, 13.86, 13.44], [3.75, 8.38, 14.4], [3.46, 9.95, 11.14], [9.7, 2.14, 12.82], [6.37, 2.75, 13.47], [0.16, 9.72, 12.76], [2.08, 6.72, 5.26], [14.07, 4.18, 9.58], [3.68, 6.35, 11.53], [0.54, 6.59, 0.16], [1.36, 3.29, 12.24], [10.27, 6.51, 6.23], [5.74, 7.88, 9.53], [10.79, 5.36, 11.99], [4.16, 14.74, 8.85], [8.07, 7.9, 3.36], [12.83, 2.48, 12.05], [6.43, 14.22, 3.91], [6.1, 4.43, 10.16], [3.43, 6.85, 6.76], [13.58, 0.14, 8.9]], "Te": [[11.45, 9.22, 14.07], [4.96, 9.31, 4.56], [1.26, 14.67, 8.55], [7.44, 12.0, 5.02], [13.03, 1.86, 7.36], [11.41, 8.62, 9.36], [4.26, 10.07, 7.06], [9.27, 0.77, 2.88], [0.64, 9.91, 9.14], [12.17, 14.25, 14.69], [4.5, 0.62, 11.08], [1.19, 14.38, 12.64], [6.01, 3.78, 6.88], [13.1, 11.2, 5.4], [5.8, 12.56, 7.27], [6.1, 10.9, 1.4], [6.14, 13.88, 1.03], [6.93, 0.75, 8.0], [9.71, 1.65, 7.56], [10.1, 4.33, 2.42], [3.75, 1.75, 3.12], [0.52, 1.1, 3.77], [7.9, 5.36, 3.96], [9.24, 10.22, 6.55], [2.76, 8.34, 3.05], [0.32, 12.55, 10.69], [1.12, 12.39, 6.79], [5.82, 3.55, 2.26], [4.64, 0.08, 5.41], [3.42, 14.57, 1.06], [13.28, 6.43, 1.46], [5.15, 9.64, 12.82], [9.54, 12.86, 2.56], [1.25, 5.06, 8.65], [9.27, 8.76, 11.28], [13.0, 9.21, 1.57], [12.33, 3.88, 4.73], [2.35, 12.89, 4.26], [0.24, 9.13, 5.32], [1.87, 1.97, 6.67], [8.8, 10.66, 0.37], [10.0, 12.78, 12.31], [5.76, 6.42, 5.96], [6.39, 7.86, 1.63], [2.96, 12.52, 13.64], [12.33, 6.69, 5.03], [12.92, 0.3, 5.03], [2.04, 4.81, 0.66], [8.14, 8.04, 14.31], [14.05, 7.94, 7.66], [7.53, 0.27, 10.71], [10.89, 9.85, 4.29], [10.37, 12.46, 8.24], [9.94, 14.21, 6.03], [12.67, 12.62, 2.02], [8.14, 11.2, 10.91], [11.61, 1.54, 1.49], [14.65, 3.8, 3.14], [12.9, 11.06, 12.5], [10.46, 14.67, 10.19]]}}, "density": {"method": "The volume that VASP's r²SCAN+rVV10 gave after the learned potential's quench.", "known_error": "It was about 4% under the measured density in 32 chalcogenide glasses and films.", "g_per_cm3": 4.71}, "thermal_conductivity": {"method": "Calculated by the harmonic theory of Allen and Feldman, in r²SCAN+rVV10 without spin, by our plane-wave PAW DFT code. That relaxed the cell's atoms again at its volume, to 0.003 eV/Å, and found its force constants by perturbation theory, at 300 eV and Γ. They were interpolated to 4×4×4 wavevectors. The long-ranged forces of the Born charges are left out in this cell, where the filled and empty levels at that k-point, which may be a defect's, lie within 0.5 eV, and the levels there are smeared by 0.05 eV. A mode's diffusivity sums its couplings to the others by the heat flux, and we gave that sum's delta function a Gaussian's standard deviation of 0.33 meV, which is four spacings of the lower half of the modes. The modes have Bose–Einstein statistics, and the structure is frozen at every temperature. Anharmonicity, the long free paths of sound waves, any electrons' heat and a film's interfaces are left out.", "known_error": "It usually reads low, and it failed its check on changes. For about 35 chalcogenide glasses and films at room temperature, it gave a median of about 0.75 of the measured value, and 0.6 to 1.15 for eight in ten. Most bulk selenides read about 0.7, as did Ge₂Sb₂Te₅, the best-measured film, while one laboratory's films and two Te-rich glasses mostly read high. It followed the changes among bulk Ge–Ga–Se glasses, but among like tellurides it did worse than assuming none. Other temperatures are unchecked, and many such glasses soften or crystallise below 600 K.", "at_300_k_w_per_m_k": 0.142, "along_x_y_and_z_at_300_k_w_per_m_k": [0.157, 0.113, 0.157], "by_temperature_w_per_m_k": {"100 K": 0.133, "150 K": 0.138, "200 K": 0.14, "250 K": 0.142, "300 K": 0.142, "400 K": 0.143, "500 K": 0.143, "600 K": 0.143}}, "run_times": ["r²SCAN+rVV10 relaxation, perturbation theory and Allen–Feldman sums in our DFT code (100 atoms): 873 s on 16 vCPUs (AMD EPYC)."]}